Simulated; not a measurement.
{"formula": "NaGdPo2", "space_group": "R-3m", "property": "altermagnetism and spin splitting", "method": {"name": "r²SCAN+rVV10", "program": "dft", "known_error": "Its classing of a given order agreed with a second analysis for all 137 antiferromagnets in our tests, so it is as sure as the calculated order and structure."}, "notes": ["These values belong to the calculated collinear order, which may well not be the real one, and another order would have others.", "The values leave out spin–orbit coupling.", "The remaining notes are on the crystal's structure and ground state.", "Nearly all the compounds of Po from which the hull is built are copies of like elements' compounds, so a missing competing phase is likelier than usual.", "Without spin–orbit coupling, the gap in r²SCAN+rVV10 of a compound of Pb, Bi or Po can be far wider than the real one, as it is in PbTe and Bi₂Te₃.", "With spin–orbit coupling a gap in r²SCAN+rVV10 is usually too narrow, so it needn't be nearer the real one than the gap without.", "r²SCAN+rVV10 can choose the wrong magnetic order, or give one to a crystal that really has none."], "structure": {"cell": {"a": 4.53, "c": 22.839}, "sites": [["Na", "3a", 0, 0, 0], ["Gd", "3b", 0, 0, 0.5], ["Po", "6c", 0, 0, 0.2467]], "relaxed_in": "r²SCAN+rVV10", "starting_structure": "a guess, made by putting other elements into another crystal's structure, with its cell estimated from like compounds, by learned potentials and a fit to DFT's volumes"}, "values": {"is_altermagnet": false, "largest_spin_moment_within_a_sphere_μB": 7.05}, "ground_state": {"method": "r²SCAN+rVV10", "program": "dft", "energy_above_hull_meV_per_atom": 0, "magnetic_order": "antiferromagnetic"}, "notes_on_the_results": {"notes": ["In the calculated order, spins are opposed in 2/3 of the Gd–Gd pairs at 4.53 Å. The real crystal's pattern can be another.", "It isn't an altermagnet, since a translation takes one spin's atoms to the other's, which makes the two spins' bands the same at every k-point. None of the orders that were searched is one."]}}